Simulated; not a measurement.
{"title": "HF replacing H on (*Si)₂(*SiH)SiH, with NH₃ as the proton's relay, on Si(100)-(2×1), with one H on each dimer atom", "sort": "exchange of an end group", "process": "chemical etching, by neutral molecules or atoms in a vacuum, with no ions, light or solvent", "equation": "(*Si)₂(*SiH)SiH + HF(g) + NH₃(g) → (*Si)₂(*SiH)SiF + H₂(g) + NH₃(g)", "notation": "A star marks an atom that is bound to the rest of the solid, a dot a dangling bond, and (g) one molecule or atom in the gas.", "surface": "Si(100)-(2×1), with one H on each dimer atom.", "molecules": ["HF, hydrogen fluoride", "NH₃, ammonia"], "series": [{"series": "A molecule breaks one of a surface atom's bonds (the proton's relay: NH₃; the surface: Si(100)-(2×1), with one H on each dimer atom; the site: 1; the bond: to H; the atom's end groups: H; the atom's bonds to the solid: 3)", "what_changes": "the etchant", "here": "HF"}, {"series": "A molecule breaks one of a surface atom's bonds (the etchant: HF; the surface: Si(100)-(2×1), with one H on each dimer atom; the site: 1; the bond: to H; the atom's end groups: H; the atom's bonds to the solid: 3)", "what_changes": "the proton's relay", "here": "NH₃"}, {"series": "A molecule breaks one of a surface atom's bonds (the etchant: HF; the proton's relay: NH₃; the atom's end groups: H; the atom's bonds to the solid: 3; the kind of bond: an end group's)", "what_changes": "the surface and its site", "here": "Si(100)-(2×1), with one H on each dimer atom; site 1; (*Si)₂(*SiH)SiH; bond to H"}], "method": {"slab": "The slab was cut from the bulk crystal, with 7 atomic layers and an H-capped back. The lowest 2 layers and their H are held. For this record DFT relaxed all but the 32 held atoms of the slab's 80 (Si₅₆H₂₄), in a periodic cell of 10.87 by 10.87 Å at 90° (1.18 nm²) that is 27.5 Å high.", "dft": "Plane-wave PAW DFT, with a cutoff of 570 eV (around which the plane waves fade out), a 2×2 mesh of k-points shifted from Γ by 0.5 and 0.5 of a step, Gaussian smearing of 0.01 eV and a dipole correction. Each gas is one molecule in a box, at the same cutoff. Structures were converged on r²SCAN+rVV10's own forces, to 0.03 eV/Å unless a doubt says otherwise, by our optimiser, in which a learned potential only chooses the next point. Each energy is then a single point with a search for lower electronic states, magnetic ones included. The values in HSE06-D3(BJ), rev-vdW-DF2, RPBE and ωB97M-V are such single points on r²SCAN+rVV10's structures, and not those methods' own minima or saddles. RPBE has no dispersion term, so can put a state that dispersion binds, as it does a large adsorbed molecule, far too high.", "search": "Paths were searched with the potential PET-MAD (PET-MAD-S 1.6, learned from r²SCAN without spin), with D3(BJ) added. From 1 choice of reacting atoms it relaxed 179 poses with the bonds half made, tried to climb from 26 of them to saddles, and drove the bonds from 16 other starts, and found 39 paths, repeats included. 4 of the lowest paths were then tried in DFT. The record gives one that runs downhill from the gas if there is one, and otherwise the lowest, preferring those without side reactions. Each saddle has a negative curvature in DFT, and was followed down on both sides. A lower path, or another reaction altogether, may exist. Any barrier between the gas and the path's start wasn't searched for in DFT. Beside those counts, a second search from 40 new starts, with another learned potential, offered DFT two further paths. The path that is given came from it. The lowest product was also sought by a second search, from new starts.", "clusters": "A value “on a cluster” is the slab's in ωB97M-V, plus the named method's less ωB97M-V's on H14FNSi4, which is cut from each structure around the reacting atoms, with H on its 8 cut bonds. A gas is its own cluster. Those runs are the DFT code's, all-electron and scalar-relativistic, with the functionals in x2c-TZVPPall with added diffuse functions, and with no counterpoise correction. CCSD(T) is on restricted Hartree–Fock orbitals, with a frozen core and frozen natural orbitals, in x2c-TZVPPall, and MP2 adds the step to x2c-QZVPPall with diffuse functions, without extrapolating. Whatever the cluster leaves out, such as most of a molecule's binding by dispersion, stays the hybrid's. As a test of the cut, the change from r²SCAN+rVV10 to ωB97M-V in the reaction energy differs by 0.02 eV between cluster and slab, or 2% of that value.", "zero_point_terms": "They are harmonic, from the vibrations of 12 atoms at and around the reacting bonds, with all the others held.", "warnings": "The optimiser's points go through the program's interface for dynamics, which can warn of a trajectory's energy whenever the search jumps to an unrelated structure. A real change of electronic state at a given structure shows against its single point, and is then listed as a doubt."}, "known_errors": ["Where 17 saddles from the same search were set against experiments, mostly for small molecules on silicon and metals, r²SCAN+rVV10's energy from the gas was off by 0.38 eV on average (70% of their mean size), and too low in 16. Against seven measured activation energies of eliminations from silanes, halodisilanes and germanes in the gas, r²SCAN+rVV10 with zero-point terms was off by 0.18 eV on average (8%), and missed our mark on the changes between like reactions (0.28 eV off, or about 100% of their mean size). On those molecules ωB97M-V (7%) and CCSD(T) (5%) met our marks. The highest step of one atom's removal didn't predict the measured activation energies of eight whole etches of Si and SiO₂, and missed our mark. Three of those, all by halogens or their atoms, had a stage for which no path to a stable product was found, and the other five were off by 0.8 eV on average (about 80%).", "In a random 44 steps with a whole barrier, a harder search from another seed moved that by a mean 0.04 eV (3%), and lowered no highest saddle by over 0.05 eV, but in two it found only a barrier 0.3 or 0.5 eV (5 or 48%) higher. Of eight with a partial or stray path, it lowered one by 1.05 eV (75% of those barriers' mean). Of 11 with no barrier, it gave a saddle in one. ", "Energies are electronic ones, extrapolated to no smearing, with no zero-point, thermal or entropy terms and no spin–orbit coupling. They hold for this slab and coverage, and the slab's size wasn't varied for this case."], "doubts": ["This is the flat monohydride, whereas a wafer that was last cleaned in HF is rougher and richer in H.", "Some of these results are doubtful; see the notes after them."], "reacting_bonds": {"mechanism_searched": "The reacting Si atom gains F, and the H atom from which it parts gains H. The proton goes by way of NH₃, which takes it and gives up one of its own.", "site_and_mechanism": "by a relay", "bonds_to_form": ["Si49–F81", "N83–H82", "H73–H84"], "bonds_to_break": ["F81–H82", "N83–H84", "Si49–H73"]}, "outcome": "One saddle was found on the path.", "values": [{"quantity": "barrier, for a later part of the step", "definition": "The energy of the saddle less that of the adsorbed complex. The path itself starts 0.46 eV above the latter, and no barrier between those two was calculated.", "eV": {"r²SCAN+rVV10": 0.5, "CCSD(T) on a cluster": 0.85, "HSE06-D3(BJ)": 0.6, "rev-vdW-DF2": 0.52, "RPBE": 0.68, "ωB97M-V": 0.77}, "agreement": "The slab's 4 methods with dispersion span 0.27 eV, or 54% of r²SCAN+rVV10's value.", "zero_point_term_to_add_eV": {"r²SCAN+rVV10": -0.07}}, {"quantity": "saddle's energy from the gas, for a later part of the step", "definition": "The energy of the saddle less that of the reactants apart. It's negative where the saddle lies below the gas's level.", "eV": {"r²SCAN+rVV10": -0.44, "CCSD(T) on a cluster": 0.03, "HSE06-D3(BJ)": -0.27, "rev-vdW-DF2": -0.35, "RPBE": 0.41, "ωB97M-V": -0.11}, "agreement": "The slab's 4 methods with dispersion agree on the sign, and span 0.33 eV, or 75% of r²SCAN+rVV10's value. RPBE, without dispersion, has the opposite sign to r²SCAN+rVV10.", "zero_point_term_to_add_eV": {"r²SCAN+rVV10": 0.09}}, {"quantity": "reverse barrier, for a part of the step", "definition": "The energy of the saddle less that of the path's end.", "eV": {"r²SCAN+rVV10": 0.96, "CCSD(T) on a cluster": 1.38, "HSE06-D3(BJ)": 0.98, "rev-vdW-DF2": 0.98, "RPBE": 1.05, "ωB97M-V": 1.29}, "agreement": "The slab's 4 methods with dispersion span 0.33 eV, or 34% of r²SCAN+rVV10's value.", "zero_point_term_to_add_eV": {"r²SCAN+rVV10": 0.08}}, {"quantity": "adsorption energy", "definition": "The energy of the adsorbed complex less that of the reactants apart. It's negative where the gas binds, before it reacts. Only places near the reacting sites were searched.", "eV": {"CCSD(T) on a cluster": -0.82, "HSE06-D3(BJ)": -0.87, "rev-vdW-DF2": -0.86, "RPBE": -0.26, "ωB97M-V": -0.88}, "zero_point_term_to_add_eV": {"r²SCAN+rVV10": 0.16}}, {"quantity": "reaction energy", "definition": "The energy of the products apart less that of the reactants apart. It's negative where the step releases energy. The surface after was relaxed from this path's end, and may not be in its lowest form.", "eV": {"r²SCAN+rVV10": -1.02, "CCSD(T) on a cluster": -0.91, "HSE06-D3(BJ)": -0.85, "rev-vdW-DF2": -0.98, "RPBE": -0.85}, "zero_point_term_to_add_eV": {"r²SCAN+rVV10": -0.12}}, {"quantity": "reaction energy before anything leaves", "definition": "The energy of the path's end less that of the reactants apart.", "eV": {"r²SCAN+rVV10": -1.4, "CCSD(T) on a cluster": -1.35, "HSE06-D3(BJ)": -1.24, "rev-vdW-DF2": -1.33, "RPBE": -0.63, "ωB97M-V": -1.4}, "agreement": "The slab's 4 methods with dispersion agree on the sign, and span 0.16 eV, or 11% of r²SCAN+rVV10's value. RPBE, without dispersion, has the same sign as r²SCAN+rVV10.", "zero_point_term_to_add_eV": {"r²SCAN+rVV10": 0.01}}, {"quantity": "desorption energy of what leaves", "definition": "The energy of the products apart less that of the path's end. It includes the surface's relaxation afterwards, and no barrier to it was searched for.", "eV": {"r²SCAN+rVV10": 0.38, "CCSD(T) on a cluster": 0.43, "HSE06-D3(BJ)": 0.4, "rev-vdW-DF2": 0.35, "RPBE": -0.22, "ωB97M-V": 0.46}, "agreement": "The slab's 4 methods with dispersion agree on the sign, and span 0.11 eV, or 29% of r²SCAN+rVV10's value. RPBE, without dispersion, has the opposite sign to r²SCAN+rVV10.", "zero_point_term_to_add_eV": {"r²SCAN+rVV10": -0.13}}], "notes": ["A separate search over sites and conformers found no product of this equation alone that lies more than 0.05 eV below this path's.", "No rate is given, since the barrier or the vibrations that were calculated don't support one."], "states": {"about": "All of these are r²SCAN+rVV10's, unless a key names another method. An atom's number is its place in the cell, and a bonded neighbour is any atom within about 1.3 times the sum of the covalent radii, which at a saddle can be a mere contact. Energies count from the surface before the step, with any arriving gas far away. An imaginary wavenumber is from DFT's curvature along a direction that the optimiser's model gave, so its size is a lower limit. Stiff vibrations are the harmonic ones above 1300 cm⁻¹, of the atoms around the reacting bonds alone. Bader's charges are left out where their basins were doubtful, and on a slab with covalent bonds between like atoms, where their signs can mislead. Löwdin's are on another scale, and are too positive by the electrons that their orbitals miss, as their mean shows. A slab's gap and edges are those of the whole thin slab at its k-points, surface states and underside included, so they aren't the material's own. Those points omit Γ, so they can overstate even the slab's gap, and serve only to compare states. Where a molecule has no bound empty level, its LUMO is a state of its box. The dipole is the whole cell's, and is positive where its positive end is on top.", "in_order": [{"state": "the surface before the step", "is": "a minimum", "lengths_Å": {"Si49–H73": 1.49}, "stiff_vibrations_per_cm": [2154, 2161], "bonded_neighbours_Å": {"Si49": "H73 1.49, Si41 2.36, Si48 2.36, Si52 2.41", "H73": "Si49 1.49"}, "loewdin_charges_e": {"Si49": 0.15, "H73": -0.04, "mean of all atoms": 0.04}, "gap_eV": {"r²SCAN+rVV10": 1.69, "HSE06-D3(BJ)": 2.12}, "band_edges_from_the_vacuum_eV": {"r²SCAN+rVV10": {"highest_filled": -5.24, "lowest_empty": -3.56}, "HSE06-D3(BJ)": {"highest_filled": -5.49, "lowest_empty": -3.37}}, "dipole_e_Å": 0.04}, {"state": "the first arriving gas", "is": "a molecule of HF", "lengths_Å": {"F81–H82": 0.92}, "stiff_vibrations_per_cm": [4095], "bonded_neighbours_Å": {"F81": "H82 0.92", "H82": "F81 0.92"}, "loewdin_charges_e": {"F81": -0.46, "H82": 0.53, "mean of all atoms": 0.04}, "homo_lumo_gap_eV": {"r²SCAN+rVV10": 9.73, "HSE06-D3(BJ)": 10.74}}, {"state": "the second arriving gas", "is": "a molecule of NH₃", "lengths_Å": {"N83–H84": 1.01}, "stiff_vibrations_per_cm": [1670, 1671, 3475, 3592, 3594], "bonded_neighbours_Å": {"N83": "H86 1.01, H84 1.01, H85 1.01", "H84": "N83 1.01"}, "loewdin_charges_e": {"N83": -0.82, "H84": 0.33, "mean of all atoms": 0.04}, "homo_lumo_gap_eV": {"r²SCAN+rVV10": 6.23, "HSE06-D3(BJ)": 6.76}}, {"state": "the adsorbed complex", "is": "a minimum off the path, the lowest that was found with the gas whole, which may lie at another site", "lengths_Å": {"N83–H82": 1.57, "F81–H82": 0.99, "N83–H84": 1.02, "F81–Si46": 3.24, "F81–Si41": 3.25}, "stiff_vibrations_per_cm": [1651, 1652, 2148, 2199, 2698, 3461, 3566, 3589], "bonded_neighbours_Å": {"Si41": "Si49 2.35, Si50 2.35, Si37 2.35, Si34 2.38", "Si46": "Si54 2.35, Si51 2.35, Si35 2.35, Si34 2.38", "F81": "H82 0.99", "H82": "F81 0.99", "N83": "H85 1.01, H86 1.01, H84 1.02", "H84": "N83 1.02"}, "loewdin_charges_e": {"Si41": 0.05, "Si46": 0.05, "F81": -0.52, "H82": 0.43, "N83": -0.71, "H84": 0.33, "mean of all atoms": 0.04}, "gap_eV": {"r²SCAN+rVV10": 1.68, "HSE06-D3(BJ)": 2.11}, "dipole_e_Å": 0.37}, {"state": "the path's start", "is": "a minimum", "energy_eV": -0.49, "lengths_Å": {"Si49–F81": 1.67, "N83–H82": 1.03, "H73–H84": 1.34, "F81–H82": 2.73, "N83–H84": 1.09, "Si49–H73": 1.62}}, {"state": "the saddle", "is": "a saddle", "energy_eV": -0.44, "lengths_Å": {"Si49–F81": 1.65, "N83–H82": 1.02, "H73–H84": 1.05, "F81–H82": 2.76, "N83–H84": 1.26, "Si49–H73": 1.75}, "angles_deg": {"H82–F81–Si49": 95, "H73–Si49–F81": 82, "F81–H82–N83": 85, "H84–N83–H82": 108, "N83–H84–H73": 176, "Si49–H73–H84": 114}, "imaginary_wavenumber_per_cm": 647, "bonded_neighbours_Å": {"Si49": "F81 1.65, H73 1.75, Si48 2.36, Si41 2.36, Si52 2.53", "H73": "Si49 1.75", "F81": "Si49 1.65", "H82": "N83 1.02", "N83": "H86 1.01, H85 1.02, H82 1.02, H84 1.26", "H84": "N83 1.26"}, "loewdin_charges_e": {"Si49": 0.66, "H73": -0.2, "F81": -0.52, "H82": 0.35, "N83": -0.58, "H84": 0.24, "mean of all atoms": 0.04}, "gap_eV": {"r²SCAN+rVV10": 1.66, "HSE06-D3(BJ)": 2.1}, "dipole_e_Å": 0.44}, {"state": "the path's end", "is": "a minimum", "energy_eV": -1.4, "lengths_Å": {"Si49–F81": 1.62, "N83–H82": 1.01, "H73–H84": 0.74, "F81–H82": 2.61, "N83–H84": 3.51, "Si49–H73": 4.07}, "stiff_vibrations_per_cm": [1642, 1655, 2154, 3465, 3583, 3593, 4380], "bonded_neighbours_Å": {"Si49": "F81 1.62, Si48 2.35, Si41 2.35, Si52 2.40", "H73": "H84 0.74", "F81": "Si49 1.62", "H82": "N83 1.01", "N83": "H86 1.01, H82 1.01, H85 1.01", "H84": "H73 0.74"}, "loewdin_charges_e": {"Si49": 0.68, "H73": 0.02, "F81": -0.48, "H82": 0.32, "N83": -0.78, "H84": 0.04, "mean of all atoms": 0.04}, "gap_eV": {"r²SCAN+rVV10": 1.64, "HSE06-D3(BJ)": 2.08}, "dipole_e_Å": 0.11}, {"state": "the surface after the step", "is": "a minimum", "lengths_Å": {"Si49–F81": 1.61}, "stiff_vibrations_per_cm": [2160], "bonded_neighbours_Å": {"Si49": "F81 1.61, Si41 2.35, Si48 2.36, Si52 2.41", "F81": "Si49 1.61"}, "loewdin_charges_e": {"Si49": 0.7, "F81": -0.48, "mean of all atoms": 0.04}, "gap_eV": {"r²SCAN+rVV10": 1.65, "HSE06-D3(BJ)": 2.08}, "band_edges_from_the_vacuum_eV": {"r²SCAN+rVV10": {"highest_filled": -5.43, "lowest_empty": -3.78}, "HSE06-D3(BJ)": {"highest_filled": -5.68, "lowest_empty": -3.6}}, "dipole_e_Å": -0.09}, {"state": "the first leaving gas", "is": "a molecule of H₂", "lengths_Å": {"H73–H84": 0.74}, "stiff_vibrations_per_cm": [4428], "bonded_neighbours_Å": {"H73": "H84 0.74", "H84": "H73 0.74"}, "loewdin_charges_e": {"H73": 0.04, "H84": 0.04, "mean of all atoms": 0.04}, "homo_lumo_gap_eV": {"r²SCAN+rVV10": 10.91, "HSE06-D3(BJ)": 11.49}}, {"state": "the second leaving gas", "is": "a molecule of NH₃", "lengths_Å": {"N83–H82": 1.01}, "stiff_vibrations_per_cm": [1669, 1669, 3474, 3591, 3592], "bonded_neighbours_Å": {"H82": "N83 1.01", "N83": "H82 1.01, H86 1.01, H85 1.01"}, "loewdin_charges_e": {"H82": 0.33, "N83": -0.82, "mean of all atoms": 0.04}, "homo_lumo_gap_eV": {"r²SCAN+rVV10": 6.23, "HSE06-D3(BJ)": 6.76}}]}, "structures": {"about": "Positions in Å of the reacting groups and the atoms that hold them, with the vacuum along +z. The minima and saddles are r²SCAN+rVV10's. The slab is periodic in its plane, so two bonded atoms may be printed a cell apart.", "the path's start": "Si41 4.14 6.68 13.75; Si48 1.46 4.01 13.69; Si49 3.01 5.09 15.11; Si52 4.86 3.31 14.99; H73 1.97 6.27 15.48; F81 2.90 4.69 16.72; H82 0.19 4.37 16.68; N83 0.13 5.39 16.80; H84 0.93 5.84 16.21; H85 -0.79 5.72 16.49; H86 0.28 5.62 17.78", "the saddle": "Si41 4.15 6.71 13.74; Si48 1.45 3.99 13.70; Si49 3.07 5.06 15.04; Si52 4.87 3.29 14.97; H73 1.85 6.28 15.35; F81 3.03 4.93 16.69; H82 0.31 4.51 16.82; N83 0.25 5.53 16.84; H84 1.10 5.98 16.02; H85 -0.70 5.81 16.61; H86 0.50 5.86 17.76", "the path's end": "Si41 4.15 6.72 13.72; Si48 1.42 4.02 13.77; Si49 3.27 4.90 14.93; Si52 4.96 3.19 14.92; H73 2.47 8.42 16.82; F81 2.98 5.28 16.48; H82 0.48 4.70 16.94; N83 0.17 5.53 16.44; H84 2.83 7.77 16.91; H85 -0.76 5.75 16.78; H86 0.78 6.28 16.74"}, "notes_on_the_results": {"doubts": ["The path's start lies 0.46 eV above the adsorbed complex. No path up to it was converged, so a higher saddle may lie there.", "At the path's start F81–H82 parted already. No saddle was located for that, and one may lie higher.", "One of the potential's lowest adsorbed complexes reacted as DFT relaxed it, by this step or another, so there may be a way with no barrier."]}, "run_times": ["search for the step's paths with the learned potential PET-MAD and D3(BJ) (86 atoms): 3,478 s on 16 vCPUs (AMD EPYC).", "starts for a second search with the learned potential PET-MAD and D3(BJ) (86 atoms): 263 s on 8 vCPUs (AMD EPYC).", "searches for saddles and their ends with a learned potential, and not DFT (86 atoms): 81 s on one shared H100.", "single points on a second search's paths with the learned potential PET-MAD and D3(BJ) (86 atoms): 66 s on 4 vCPUs (AMD EPYC).", "r²SCAN+rVV10 relaxation, with the learned potential PET-MAD choosing the steps, 9 runs (80 to 86 atoms): 23 to 228 s each on 16 vCPUs (AMD EPYC, Intel Xeon).", "r²SCAN+rVV10 single point, with a search for lower electronic states, 12 runs (80 to 86 atoms): 78 to 142 s each on 16 vCPUs (AMD EPYC, Intel Xeon).", "r²SCAN+rVV10 relaxation of a molecule in the DFT code, with the learned potential PET-MAD choosing the steps, 5 runs (2 to 4 atoms): 11 to 29 s each on 8 vCPUs (AMD EPYC).", "r²SCAN+rVV10 single point of a molecule in the DFT code, with a search for lower electronic states, 5 runs (2 to 4 atoms): 17 to 37 s each on 8 vCPUs (AMD EPYC).", "r²SCAN+rVV10 search for saddles and their ends in the DFT code, with the learned potential PET-MAD choosing the steps (86 atoms): 934 s on 16 vCPUs (AMD EPYC).", "search for the lowest product with the learned potential PET-MAD and D3(BJ), 2 runs (82 to 86 atoms): 74 to 144 s each on 16 vCPUs (AMD EPYC, Intel Xeon).", "first guesses at the step's saddles with the learned potential PET-MAD and D3(BJ) (82 atoms): 247 s on 16 vCPUs (AMD EPYC).", "relaxations with a learned potential, and not DFT (80 atoms): 7 s on one shared H100.", "checks of the proposed structures with the learned potential PET-MAD and D3(BJ) (82 atoms): 22 s on 8 vCPUs (AMD EPYC).", "rev-vdW-DF2 single point of a molecule in the DFT code, with a search for lower electronic states, 4 runs (2 to 4 atoms): 9 to 18 s each on 8 vCPUs (AMD EPYC).", "RPBE single point of a molecule in the DFT code, with a search for lower electronic states, 4 runs (2 to 4 atoms): 6 to 11 s each on 8 vCPUs (AMD EPYC).", "HSE06-D3(BJ) single point of a molecule in the DFT code, with a search for lower electronic states, 4 runs (2 to 4 atoms): 10 to 15 s each on 8 vCPUs (AMD EPYC).", "ωB97M-V single point of a molecule in the DFT code, with a search for lower electronic states, 4 runs (2 to 4 atoms): 30 to 56 s each on 8 vCPUs (AMD EPYC).", "rev-vdW-DF2 single point, with a search for lower electronic states (80 atoms): 51 s on 16 vCPUs (AMD EPYC).", "RPBE single point, with a search for lower electronic states (80 atoms): 44 s on 16 vCPUs (AMD EPYC).", "HSE06-D3(BJ) single point, with a search for lower electronic states (80 atoms): 19 s on one H200.", "ωB97M-V single point, with a search for lower electronic states (80 atoms): 36 s on one H200.", "rev-vdW-DF2 single points on 4 structures in the DFT code, with a search for lower electronic states (86 atoms): 269 s on 16 vCPUs (AMD EPYC).", "RPBE single points on 4 structures in the DFT code, with a search for lower electronic states (86 atoms): 169 s on 16 vCPUs (AMD EPYC).", "HSE06-D3(BJ) single points on 4 structures in the DFT code, with a search for lower electronic states (86 atoms): 79 s on one H200.", "ωB97M-V single points on 4 structures in the DFT code, with a search for lower electronic states (86 atoms): 152 s on one H200.", "r²SCAN+rVV10 force constants by finite differences in the DFT code, 5 runs (80 to 86 atoms): 331 to 1,671 s each on 16 vCPUs (AMD EPYC, Intel Xeon).", "r²SCAN+rVV10 force constants by finite differences in the DFT code, 4 runs (2 to 4 atoms): 25 to 72 s each on 8 vCPUs (AMD EPYC).", "single points of a molecule or a capped cluster in HSE06-D3(BJ), ωB97M-V, r²SCAN+rVV10, in a triple-zeta basis, in the DFT code, 9 runs (2 to 20 atoms): 3 to 18 s each on 8 vCPUs (AMD EPYC).", "CCSD(T) of a molecule or a capped cluster in a triple-zeta basis, with MP2 in a quadruple-zeta one, in the DFT code, 6 runs (2 to 14 atoms): 4 to 68 s each on 8 vCPUs (AMD EPYC).", "CCSD(T) of a molecule or a capped cluster in a triple-zeta basis, with MP2 in a quadruple-zeta one, in the DFT code, 3 runs (20 atoms): 74 to 76 s each on 16 vCPUs (AMD EPYC)."]}